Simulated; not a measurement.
{"subject": "Diffusion of Mg in place of Si, with one Si vacancy, along the (113) twin boundary of TiSi2 (C54)", "series": ["Vacancies, alone or with a guest, diffusing along the (113) twin boundary of TiSi2 (C54), in which the moving element changes", "Diffusion of Mg in place of Si, with one Si vacancy, along grain boundaries of TiSi2 (C54), in which the boundary changes"], "method": "Plane-wave PAW r²SCAN in our DFT code, at a cutoff of 360 eV, with no spin–orbit coupling, zero-point energy, tunnelling or entropy. The periodic cell has 144 sites and one defect, 8.3 Å from its images. Its size is fixed, as are the atoms at its second boundary, 14.3 Å away. The perfect crystal's cell has 96 sites, and meshes that are about as dense. A learned potential proposed the defect's forms and the hops between them, some of several atoms at once, within about 4.5 Å of the boundary. An optimiser of ours then relaxed on r²SCAN's forces the forms that might be lowest, and the forms and saddles of the lowest routes, aiming at 0.03 eV/Å, on 5 k-points and with a Gaussian smearing of 0.25 eV. Those runs had no spin. It passed by those of the host's hops that the potential, corrected by the case's DFT results, put about 0.3 eV or more under their route's top. Hops in which atoms pass from site to site in a ring round the cell, or that take an antisite about half its width from the rest of the defect, were left out. Each relaxed hop was traced from end to end, in steps that move no atom by more than about 1 Å, so a short one may have no points but its ends and its top. No frequencies were calculated. Each energy is a single point on 28 k-points, with a search for lower electronic states, extrapolated from a smearing of 0.15 eV. There the program solves a few k-points and interpolates to the rest, and the search's trials take a coarser mesh. The other methods are such single points on r²SCAN's deciding structures, on 28 k-points, scaled to their own volume of TiSi2: PBEsol (330 eV, lengths × 0.996) and RPBE (330 eV, lengths × 1.0114). Lengths, charges and moments are r²SCAN's. A route is a chain of hops that carries Mg on without end, at least partly along the named direction, and its migration barrier is its highest point over that defect's lowest form. A guest and its vacancy or extra atom travel together, within about half the cell's width, so routes on which they part are left out. Of the host's atoms only Si was sent from site to site, so forms and routes with antisites weren't sought, though any that turned up count. They could raise or lower the barrier. Each migration barrier counts from the lowest state in its own cell, so where the boundary binds the mover it can have a higher one than the crystal and still carry more.", "known_errors": "In random cases without a gap, a second search, twice as hard and on another potential, changed the easiest direction's value by 0.03 eV on average (2% of the mean value), and by over 0.1 eV in 4 of 32, and the other direction's by 0.02 eV on average (1% of the mean value), and by over 0.1 eV in 3 of 32. In tests, mostly of metals' grain boundaries, a new search in a cell of about twice the area changed the easiest direction's value by 0.15 eV on average (8% of the mean value), and by over 0.1 eV in 7 of 12, and the other direction's by 0.13 eV on average (6% of the mean value), and by over 0.1 eV in 3 of 11. One ordered boundary or interface at 0 K isn't a real one, which is more disordered and has many routes. ", "lab_check": "Too few measurements could be compared to pass or fail our migration barriers in conducting compounds. The mean error of r²SCAN was 1.56 eV for 3 loosely measured activation energies of guests in films of TiN (205% of their size, with all of ours too high). Such measurements disagree widely, and a film may have open gaps between its grains.", "clean_boundary": {"method": "r²SCAN", "crystal": "C54", "disorientation_deg": 68.98, "energy_J_m2": 1.369, "excess_volume_A": 0.21, "roomiest_hole_radius_A": 2.13, "roomiest_hole_radius_in_the_bulk_A": 1.74, "repeat_in_coincidence_cells": 1, "found_by": "A search of 7,218 trials on interatomic potentials, ranked by the learned PET-MAD, varied the grains' slide, the boundary's number of atoms and its repeat, at the crystal's composition. r²SCAN relaxed the lowest candidates, and this is the lowest of those that ended soundly, or the simplest that ties with it. Another form lies within 3% of its energy."}, "in_the_perfect_crystal": [{"defect": "Mg in place of Si, with one Si vacancy", "searched": {"PET-MAD": {"starts": 48, "forms": 23, "paths": 92}, "r²SCAN": {"forms": 5, "paths": 5, "further_tops_looked_at": 5}}, "forms": [{"form": "A", "Mg": {"neighbours_A": {"Ti": [2.65, 2.76, 2.78, 2.85, 2.9], "Si": [2.68, 2.69, 2.74, 2.85, 2.89, 2.99, 3.21, 3.34]}, "next_atom_beyond_those_A": 4.0, "Voronoi_volume_A3": 16.8, "from_the_nearest_Si_site_A": 0.23, "Bader_charge_e": 1.53}, "emptiest_Si_site_before_it_was_emptied": {"neighbours_A": {"Si": [2.52, 2.52, 2.67, 2.79, 2.79, 3.19, 3.19, 3.19, 3.19], "Ti": [2.55, 2.55, 2.74, 2.74, 2.78]}, "next_atom_beyond_those_A": 4.18, "Voronoi_volume_A3": 13.9}, "nearest_atom_to_that_site_now_A": 2.29, "Mg_to_that_A": 2.29, "over_the_lowest_form_eV": {"r²SCAN": 0.0}}, {"form": "B", "Mg": {"neighbours_A": {"Si": [2.56, 2.57, 2.84, 2.84, 3.0, 3.0, 3.27, 3.27], "Ti": [2.71, 2.71, 2.74, 2.74, 3.05]}, "next_atom_beyond_those_A": 3.96, "Voronoi_volume_A3": 16.4, "from_the_nearest_Si_site_A": 0.24, "Bader_charge_e": 1.53}, "emptiest_Si_site_before_it_was_emptied": {"neighbours_A": {"Si": [2.52, 2.52, 2.67, 2.79, 2.79, 3.19, 3.19, 3.19, 3.19], "Ti": [2.55, 2.55, 2.74, 2.74, 2.78]}, "next_atom_beyond_those_A": 4.18, "Voronoi_volume_A3": 13.9}, "nearest_atom_to_that_site_now_A": 2.44, "Mg_to_that_A": 2.44, "over_the_lowest_form_eV": {"r²SCAN": 0.32}}, {"form": "C", "Mg": {"neighbours_A": {"Si": [2.6, 2.61, 2.75, 2.75, 2.75, 3.1, 3.12, 3.13, 3.13], "Ti": [2.66, 2.66, 2.81, 2.81, 2.87]}, "next_atom_beyond_those_A": 4.19, "Voronoi_volume_A3": 14.7, "from_the_nearest_Si_site_A": 0.01, "Bader_charge_e": 1.54}, "emptiest_Si_site_before_it_was_emptied": {"neighbours_A": {"Si": [2.52, 2.52, 2.67, 2.79, 2.79, 3.19, 3.19, 3.19, 3.19], "Ti": [2.55, 2.55, 2.74, 2.74, 2.78]}, "next_atom_beyond_those_A": 4.18, "Voronoi_volume_A3": 13.9}, "nearest_atom_to_that_site_now_A": 2.52, "Mg_to_that_A": 5.32, "over_the_lowest_form_eV": {"r²SCAN": 0.37}}, {"form": "D", "Mg": {"neighbours_A": {"Si": [2.61, 2.61, 2.74, 2.75, 2.77, 3.1, 3.12, 3.12, 3.15], "Ti": [2.66, 2.66, 2.81, 2.82, 2.87]}, "next_atom_beyond_those_A": 4.19, "Voronoi_volume_A3": 14.8, "from_the_nearest_Si_site_A": 0.01, "Bader_charge_e": 1.53}, "emptiest_Si_site_before_it_was_emptied": {"neighbours_A": {"Si": [2.52, 2.52, 2.67, 2.79, 2.79, 3.19, 3.19, 3.19, 3.19], "Ti": [2.55, 2.55, 2.74, 2.74, 2.78]}, "next_atom_beyond_those_A": 4.18, "Voronoi_volume_A3": 13.9}, "nearest_atom_to_that_site_now_A": 2.53, "Mg_to_that_A": 4.76, "over_the_lowest_form_eV": {"r²SCAN": 0.41}}], "main_hops": [{"hop": 1, "between_forms": ["B", "B"], "atoms_that_move_A": [["Mg", 2.2]], "Mg_at_the_top": {"neighbours_A": {"Ti": [2.57, 2.57], "Si": [2.61, 2.61, 2.62, 2.62]}, "next_atom_beyond_those_A": 3.15, "Voronoi_volume_A3": 17.5, "Bader_charge_e": 1.5}, "top_over_its_two_ends_eV": {"r²SCAN": [0.23, 0.23]}, "top_over_the_lowest_form_eV": {"r²SCAN": 0.56}}, {"hop": 2, "between_forms": ["A", "one that isn't listed"], "atoms_that_move_A": [["Si", 2.65]], "Si_at_the_top": {"neighbours_A": {"Mg": [2.43], "Si": [2.43], "Ti": [2.48, 2.5, 2.6, 2.75]}, "next_atom_beyond_those_A": 3.27, "Voronoi_volume_A3": 17.0, "Bader_charge_e": -1.14}, "top_over_the_lowest_form_eV": {"r²SCAN": 1.04}}, {"hop": 3, "between_forms": ["D", "C"], "atoms_that_move_A": [["Si", 2.56]], "Si_at_the_top": {"neighbours_A": {"Ti": [2.44, 2.45], "Si": [2.61, 2.62, 2.66, 2.68]}, "next_atom_beyond_those_A": 3.21, "Voronoi_volume_A3": 17.4, "Bader_charge_e": -0.5}, "top_over_its_two_ends_eV": {"r²SCAN": [0.7, 0.74]}, "top_over_the_lowest_form_eV": {"r²SCAN": 1.1}}], "lowest_route_in_any_direction": {"hops_in_a_repeat": 20, "repeat_A": 4.75, "highest_hop": 3, "migration_barrier_eV": {"r²SCAN": 1.1, "PBEsol": 1.14, "RPBE": 1.01}}}], "at_the_boundary": [{"defect": "Mg in place of Si, with one Si vacancy", "searched": {"PET-MAD": {"starts": 292, "forms": 351, "paths": 766}, "r²SCAN": {"forms": 47, "paths": 20, "further_tops_looked_at": 51}}, "forms": [{"form": "A", "Mg": {"height_A": 0.8, "neighbours_A": {"Si": [2.67, 2.79, 2.86, 2.87, 2.9, 2.92, 3.19, 3.31, 3.32], "Ti": [2.78, 2.86, 2.95, 2.96, 3.21]}, "next_atom_beyond_those_A": 3.6, "Voronoi_volume_A3": 17.4, "from_the_nearest_Si_site_A": 0.28, "Bader_charge_e": 1.55}, "emptiest_Si_site_before_it_was_emptied": {"height_A": 0.62, "neighbours_A": {"Si": [2.27, 2.4, 2.59, 2.65, 2.69], "Ti": [2.52, 2.62, 2.8, 2.91]}, "next_atom_beyond_those_A": 2.96, "Voronoi_volume_A3": 13.6}, "nearest_atom_to_that_site_now_A": 1.74, "Mg_to_that_A": 2.55, "over_the_lowest_form_eV": {"r²SCAN": 0.0}}, {"form": "B", "Mg": {"height_A": 0.82, "neighbours_A": {"Si": [2.69, 2.71, 2.83, 2.88, 2.94, 3.01, 3.16, 3.24, 3.28], "Ti": [2.88, 2.9, 2.94, 2.99, 3.0]}, "next_atom_beyond_those_A": 3.57, "Voronoi_volume_A3": 17.4, "from_the_nearest_Si_site_A": 0.28, "Bader_charge_e": 1.56}, "emptiest_Si_site_before_it_was_emptied": {"height_A": 0.62, "neighbours_A": {"Si": [2.27, 2.4, 2.59, 2.65, 2.69], "Ti": [2.52, 2.62, 2.8, 2.91]}, "next_atom_beyond_those_A": 2.96, "Voronoi_volume_A3": 13.6}, "nearest_atom_to_that_site_now_A": 1.75, "Mg_to_that_A": 2.46, "over_the_lowest_form_eV": {"r²SCAN": 0.04}}, {"form": "C", "Mg": {"height_A": 0.8, "neighbours_A": {"Si": [2.63, 2.8, 2.84, 2.9, 2.96, 3.23, 3.29, 3.29, 3.36], "Ti": [2.89, 2.9, 2.92, 2.95, 3.06]}, "next_atom_beyond_those_A": 3.47, "Voronoi_volume_A3": 18.0, "from_the_nearest_Si_site_A": 0.2, "Bader_charge_e": 1.54}, "emptiest_Si_site_before_it_was_emptied": {"height_A": 0.62, "neighbours_A": {"Si": [2.27, 2.4, 2.59, 2.65, 2.69], "Ti": [2.52, 2.62, 2.8, 2.91]}, "next_atom_beyond_those_A": 2.96, "Voronoi_volume_A3": 13.6}, "nearest_atom_to_that_site_now_A": 1.37, "Mg_to_that_A": 2.57, "host_atoms_well_off_their_sites": 2, "over_the_lowest_form_eV": {"r²SCAN": 0.07}}, {"form": "D", "Mg": {"height_A": 0.75, "neighbours_A": {"Si": [2.79, 2.8, 2.8, 2.81, 2.81, 2.91, 3.04], "Ti": [2.87, 2.92, 2.97, 2.99, 3.04]}, "next_atom_beyond_those_A": 3.41, "Voronoi_volume_A3": 17.3, "from_the_nearest_Si_site_A": 0.34, "Bader_charge_e": 1.55}, "emptiest_Si_site_before_it_was_emptied": {"height_A": 1.64, "neighbours_A": {"Si": [2.27, 2.42, 2.54, 2.7, 2.78, 2.91], "Ti": [2.45, 2.59, 2.73]}, "next_atom_beyond_those_A": 2.96, "Voronoi_volume_A3": 13.6}, "nearest_atom_to_that_site_now_A": 1.82, "Mg_to_that_A": 3.78, "host_atoms_well_off_their_sites": 2, "over_the_lowest_form_eV": {"r²SCAN": 0.65}}, {"form": "E", "Mg": {"height_A": 0.45, "neighbours_A": {"Si": [2.56, 2.61, 2.62, 2.68, 2.95, 3.05], "Ti": [2.6, 2.61, 2.74, 3.01]}, "next_atom_beyond_those_A": 3.31, "Voronoi_volume_A3": 16.6, "from_the_nearest_Si_site_A": 0.25, "Bader_charge_e": 1.46}, "emptiest_Si_site_before_it_was_emptied": {"height_A": 0.62, "neighbours_A": {"Si": [2.27, 2.4, 2.59, 2.65, 2.69], "Ti": [2.52, 2.62, 2.8, 2.91]}, "next_atom_beyond_those_A": 2.96, "Voronoi_volume_A3": 13.6}, "nearest_atom_to_that_site_now_A": 1.35, "Mg_to_that_A": 5.16, "host_atoms_well_off_their_sites": 2, "over_the_lowest_form_eV": {"r²SCAN": 1.31}}], "main_hops": [{"hop": 1, "between_forms": ["one that isn't listed", "A"], "atoms_that_move_A": [["Si", 3.18], ["Si", 1.09]], "Si_at_the_top": {"height_A": 1.27, "neighbours_A": {"Si": [2.22, 2.6, 2.77], "Mg": [2.41], "Ti": [2.51, 2.54, 2.79]}, "next_atom_beyond_those_A": 2.93, "Voronoi_volume_A3": 15.0}, "top_over_the_lowest_form_eV": {"r²SCAN": 1.45}}, {"hop": 2, "between_forms": ["one that isn't listed", "one that isn't listed"], "atoms_that_move_A": [["Si", 2.13], ["Si", 1.7], ["Si", 1.66], ["Mg", 1.22]], "Mg_at_the_top": {"height_A": 0.49, "neighbours_A": {"Ti": [2.57, 2.6, 2.86, 2.89], "Si": [2.59, 2.62, 2.66, 2.68, 2.85, 3.02, 3.04, 3.05]}, "next_atom_beyond_those_A": 3.82, "Voronoi_volume_A3": 15.2, "Bader_charge_e": 1.53}, "top_over_the_lowest_form_eV": {"r²SCAN": 1.46}}, {"hop": 3, "between_forms": ["E", "D"], "atoms_that_move_A": [["Mg", 2.62], ["Si", 1.64], ["Si", 1.58]], "Mg_at_the_top": {"height_A": 0.09, "neighbours_A": {"Ti": [2.56, 2.59, 3.04], "Si": [2.56, 2.62, 2.76, 2.99, 3.1, 3.14]}, "next_atom_beyond_those_A": 3.28, "Voronoi_volume_A3": 17.8, "Bader_charge_e": 1.5}, "top_over_its_two_ends_eV": {"r²SCAN": [0.19, 0.85]}, "top_over_the_lowest_form_eV": {"r²SCAN": 1.5}}, {"hop": 4, "between_forms": ["one that isn't listed", "B"], "atoms_that_move_A": [["Si", 2.82], ["Si", 1.08]], "Si_at_the_top": {"height_A": 1.39, "neighbours_A": {"Si": [2.25, 2.66, 2.82], "Mg": [2.43], "Ti": [2.48, 2.56, 2.85, 3.01]}, "next_atom_beyond_those_A": 3.4, "Voronoi_volume_A3": 15.7, "Bader_charge_e": -1.08}, "top_over_the_lowest_form_eV": {"r²SCAN": 1.52}}], "lowest_route_along_[1-10]": {"highest_hop": 4, "migration_barrier_eV": {"r²SCAN": 1.52, "PBEsol": 1.71, "RPBE": 1.52}}, "lowest_route_along_the_normal_to_[1-10]": "None was finished."}], "result": {"in the perfect crystal": {"migration_barrier_eV": {"r²SCAN": 1.1, "PBEsol": 1.14, "RPBE": 1.01}}, "along [1-10]": {"migration_barrier_eV": {"r²SCAN": 1.52, "PBEsol": 1.71, "RPBE": 1.52}}, "segregation_energy_eV_negative_if_bound": {"r²SCAN": -2.87, "PBEsol": -3.01, "RPBE": -2.71}, "easiest_top_over_the_lowest_state_in_the_perfect_crystal_eV": {"r²SCAN": -1.35, "PBEsol": -1.3, "RPBE": -1.19}, "easiest_direction_less_the_perfect_crystal_eV": {"r²SCAN": 0.41, "PBEsol": 0.57, "RPBE": 0.51}, "agreement": "The methods agree on the sign. In r²SCAN, PBEsol and RPBE the migration barrier is higher along the boundary. They span 0.16 eV, or 28% of the largest.", "with_the_segregation_energy_counted": {"about": "That difference plus the segregation energy is the change in the activation energy of the flux that this defect carries, while it's dilute and in equilibrium with the perfect crystal. A strongly bound one soon fills its sites, and then gains less. Another defect may carry more.", "easiest_direction_less_the_perfect_crystal_eV": {"r²SCAN": -2.45, "PBEsol": -2.44, "RPBE": -2.2}, "agreement": "The methods agree on the sign. In r²SCAN, PBEsol and RPBE that flux has a lower activation energy along the boundary. They span 0.25 eV, or 10% of the largest."}, "second_code": "On the same structures and the relaxations' k-points, r²SCAN gives the easiest route a migration barrier of 1.52 eV in our DFT code and 1.51 eV in VASP, 1% apart.", "log10_rates": {"about": "The common logarithm of (kT/h) exp(−E/kT), per second, with that migration barrier as E. The prefactor is assumed, and entropies and correlation are left out, so it may be off by a few powers of ten. It's for a defect that is already there.", "at_100_C": {"easiest direction": {"r²SCAN": -7.6, "PBEsol": -10.2, "RPBE": -7.6, "spread": 2.6}, "perfect crystal": {"r²SCAN": -2.0, "PBEsol": -2.5, "RPBE": -0.8, "spread": 1.7}}, "at_400_C": {"easiest direction": {"r²SCAN": 1.8, "PBEsol": 0.3, "RPBE": 1.8, "spread": 1.5}, "perfect crystal": {"r²SCAN": 4.9, "PBEsol": 4.6, "RPBE": 5.6, "spread": 1.0}}}}, "structures": {"of": "Mg in place of Si, with one Si vacancy, at the boundary, relaxed in r²SCAN", "cell_A": [[9.5151, 0.0, 0.0], [3.6002, 7.5218, 0.0], [0.0, 0.0, 28.5201]], "boundary_at_z_A": 14.26, "symbols": "Ti Ti Ti Ti Ti Ti Ti Ti Si Si Si Si Si Si Si Si Si Si Si Si Ti Ti Ti Ti Ti Ti Ti Ti Ti Ti Ti Ti Ti Ti Ti Ti Ti Ti Ti Ti Ti Ti Ti Ti Ti Ti Ti Ti Ti Ti Ti Ti Ti Ti Ti Ti Ti Ti Ti Ti Si Si Si Si Si Si Si Si Si Si Si Si Si Si Si Si Si Si Si Si Si Si Si Si Si Si Si Si Si Si Si Si Si Si Si Si Si Si Si Si Si Si Si Si Si Si Si Si Si Si Si Si Si Si Si Si Si Si Si Si Si Si Si Si Si Si Si Si Si Si Si Si Si Si Si Si Si Si Si Si Si Si Mg", "lowest_form_A": [[-0.02, 3.61, 1.32], [1.09, 0.76, 1.96], [3.6, 1.86, 27.32], [2.4, 4.92, 28.02], [4.74, 3.61, 1.32], [5.85, 0.76, 1.96], [8.36, 1.86, 27.32], [7.16, 4.92, 28.02], [0.09, 6.03, 0.62], [2.33, 2.71, 0.8], [2.41, 7.12, 0.99], [1.09, 3.11, 26.73], [-0.12, 5.99, 26.88], [1.19, 0.91, 28.02], [4.85, 6.03, 0.62], [7.09, 2.71, 0.8], [7.17, 7.12, 0.99], [5.85, 3.11, 26.73], [4.64, 5.99, 26.88], [5.94, 0.91, 28.02], [2.37, 7.07, 3.67], [3.51, 4.18, 4.32], [1.15, 2.98, 6.06], [2.32, 0.09, 6.65], [3.53, 6.42, 8.4], [-0.04, 3.5, 9.02], [2.29, 2.32, 10.72], [2.33, 6.96, 11.37], [-0.09, 5.72, 13.13], [1.33, 2.79, 13.68], [3.69, 3.91, 15.66], [2.42, 6.66, 16.32], [1.24, 0.45, 18.0], [0.11, 3.32, 18.58], [2.45, 4.54, 20.32], [1.27, 7.44, 20.91], [0.04, 1.13, 22.66], [3.63, 4.05, 23.24], [1.25, 5.24, 24.98], [1.21, 0.69, 25.58], [7.13, 7.06, 3.68], [8.27, 4.18, 4.32], [5.91, 2.98, 6.07], [7.07, 0.09, 6.66], [8.29, 6.4, 8.42], [4.71, 3.5, 9.0], [7.11, 2.29, 10.8], [7.12, 6.87, 11.31], [4.63, 5.66, 13.05], [5.8, 2.73, 13.74], [8.43, 3.71, 15.44], [7.4, 6.72, 16.19], [6.03, 0.4, 17.87], [4.88, 3.32, 18.51], [7.22, 4.52, 20.28], [6.04, 7.44, 20.88], [4.8, 1.13, 22.63], [8.38, 4.05, 23.26], [6.01, 5.24, 24.97], [5.97, 0.69, 25.58], [2.34, 4.87, 2.13], [3.52, 1.9, 2.77], [0.02, 5.93, 3.02], [1.16, 3.09, 3.52], [1.11, 0.74, 4.5], [1.15, 5.35, 5.14], [3.55, 1.83, 5.28], [3.57, 6.46, 5.86], [3.5, 4.15, 6.85], [-0.09, 1.25, 7.46], [1.18, 5.25, 7.63], [2.36, 2.36, 8.19], [2.28, 0.06, 9.2], [2.31, 4.67, 9.78], [-0.02, 1.15, 9.99], [-0.0, 5.75, 10.58], [-0.08, 3.45, 11.59], [1.11, 0.56, 12.21], [2.33, 4.61, 12.3], [3.65, 1.57, 12.6], [2.24, 6.98, 13.86], [3.6, 1.52, 14.89], [1.35, 4.82, 15.03], [1.27, 2.63, 16.36], [0.09, 5.52, 16.99], [3.57, 1.54, 17.27], [2.44, 4.42, 17.79], [2.5, 6.78, 18.8], [2.47, 2.18, 19.4], [0.06, 5.67, 19.52], [0.02, 1.08, 20.12], [0.09, 3.39, 21.12], [3.69, 6.3, 21.68], [2.4, 2.28, 21.88], [1.22, 5.19, 22.45], [1.29, 7.5, 23.44], [1.26, 2.89, 24.07], [3.59, 6.42, 24.2], [3.57, 1.79, 24.77], [3.62, 4.05, 25.82], [2.4, 7.05, 26.37], [7.1, 4.87, 2.14], [8.28, 1.91, 2.77], [4.78, 5.93, 3.02], [5.91, 3.08, 3.52], [5.87, 0.73, 4.5], [5.91, 5.34, 5.14], [8.31, 1.83, 5.29], [8.33, 6.46, 5.86], [8.26, 4.14, 6.87], [4.67, 1.24, 7.45], [5.94, 5.25, 7.64], [7.12, 2.35, 8.23], [7.04, 0.03, 9.21], [7.05, 4.64, 9.84], [4.75, 1.14, 9.97], [4.75, 5.8, 10.54], [4.68, 3.51, 11.55], [5.93, 0.53, 12.21], [7.2, 4.47, 12.46], [8.31, 1.93, 13.19], [6.97, 6.76, 13.73], [6.08, 4.86, 15.05], [5.99, 0.41, 15.09], [6.14, 2.6, 16.32], [4.88, 5.69, 16.99], [8.43, 1.58, 17.11], [7.26, 4.4, 17.71], [7.27, 6.75, 18.73], [7.28, 2.15, 19.3], [4.82, 5.68, 19.51], [4.81, 1.06, 20.06], [4.85, 3.37, 21.08], [8.44, 6.29, 21.67], [7.16, 2.29, 21.85], [5.98, 5.18, 22.42], [6.05, 7.49, 23.43], [6.02, 2.88, 24.05], [8.34, 6.42, 24.2], [8.32, 1.79, 24.78], [8.38, 4.06, 25.83], [7.16, 7.05, 26.36], [1.0, 0.31, 15.06]], "top_of_the_easiest_route_A": [[-0.02, 3.61, 1.32], [1.09, 0.76, 1.96], [3.6, 1.86, 27.32], [2.4, 4.92, 28.02], [4.74, 3.61, 1.32], [5.85, 0.76, 1.96], [8.36, 1.86, 27.32], [7.16, 4.92, 28.02], [0.09, 6.03, 0.62], [2.33, 2.71, 0.8], [2.41, 7.12, 0.99], [1.09, 3.11, 26.73], [-0.12, 5.99, 26.88], [1.19, 0.91, 28.02], [4.85, 6.03, 0.62], [7.09, 2.71, 0.8], [7.17, 7.12, 0.99], [5.85, 3.11, 26.73], [4.64, 5.99, 26.88], [5.94, 0.91, 28.02], [2.38, 7.05, 3.68], [3.53, 4.16, 4.32], [1.17, 2.95, 6.06], [2.34, 0.05, 6.64], [3.56, 6.37, 8.39], [-0.02, 3.46, 9.01], [2.38, 2.24, 10.78], [2.38, 6.82, 11.3], [0.12, 5.61, 13.3], [1.06, 2.7, 13.66], [3.64, 3.96, 15.34], [2.18, 6.74, 16.22], [1.26, 0.46, 17.94], [0.09, 3.38, 18.49], [2.42, 4.58, 20.3], [1.26, 7.48, 20.88], [0.02, 1.17, 22.63], [3.6, 4.07, 23.25], [1.24, 5.26, 24.97], [1.2, 0.7, 25.58], [7.14, 7.05, 3.68], [8.28, 4.16, 4.32], [5.92, 2.95, 6.07], [7.1, 0.05, 6.65], [8.32, 6.35, 8.43], [4.76, 3.43, 8.99], [7.08, 2.26, 10.74], [7.12, 6.87, 11.36], [4.83, 5.56, 12.89], [6.02, 2.71, 13.73], [8.24, 3.96, 15.52], [7.26, 6.77, 16.28], [5.99, 0.48, 17.9], [4.84, 3.41, 18.57], [7.17, 4.58, 20.3], [6.01, 7.49, 20.89], [4.78, 1.16, 22.64], [8.36, 4.07, 23.24], [6.0, 5.26, 24.97], [5.96, 0.7, 25.58], [2.35, 4.87, 2.14], [3.52, 1.89, 2.77], [0.03, 5.92, 3.02], [1.16, 3.07, 3.52], [1.12, 0.72, 4.5], [1.16, 5.32, 5.14], [3.57, 1.8, 5.28], [3.59, 6.43, 5.85], [3.52, 4.11, 6.86], [-0.06, 1.2, 7.44], [1.21, 5.21, 7.64], [2.39, 2.31, 8.21], [2.32, 0.0, 9.18], [2.34, 4.6, 9.82], [0.02, 1.09, 9.96], [0.04, 5.73, 10.61], [-0.02, 3.44, 11.54], [1.18, 0.45, 12.18], [2.52, 4.39, 12.45], [3.59, 1.86, 13.16], [2.48, 6.5, 13.75], [2.25, 1.83, 15.65], [1.18, 4.26, 15.72], [-0.1, 5.66, 17.08], [3.71, 1.6, 17.35], [2.51, 4.49, 17.75], [2.46, 6.8, 18.73], [2.42, 2.24, 19.32], [0.03, 5.7, 19.54], [0.01, 1.11, 20.07], [0.07, 3.42, 21.07], [3.66, 6.33, 21.68], [2.37, 2.33, 21.86], [1.2, 5.21, 22.43], [1.27, 7.52, 23.43], [1.25, 2.9, 24.05], [3.57, 6.44, 24.2], [3.55, 1.8, 24.78], [3.61, 4.06, 25.83], [2.4, 7.06, 26.37], [7.1, 4.86, 2.14], [8.28, 1.9, 2.77], [4.79, 5.92, 3.02], [5.92, 3.07, 3.52], [5.88, 0.71, 4.5], [5.92, 5.32, 5.14], [8.33, 1.81, 5.28], [8.35, 6.42, 5.86], [8.29, 4.11, 6.86], [4.69, 1.19, 7.46], [5.97, 5.22, 7.64], [7.16, 2.31, 8.2], [7.05, 0.0, 9.2], [7.12, 4.61, 9.84], [4.77, 1.08, 10.0], [4.79, 5.72, 10.46], [4.71, 3.38, 11.54], [5.85, 0.47, 12.25], [7.34, 4.53, 12.52], [8.47, 1.48, 12.62], [7.22, 6.85, 13.81], [8.15, 1.49, 14.88], [6.0, 4.93, 15.01], [5.87, 0.44, 15.09], [5.92, 2.7, 16.32], [4.75, 5.65, 17.0], [8.45, 1.58, 17.22], [7.14, 4.45, 17.76], [7.23, 6.8, 18.78], [7.22, 2.21, 19.34], [4.77, 5.75, 19.52], [4.78, 1.1, 20.09], [4.82, 3.42, 21.11], [8.41, 6.33, 21.68], [7.13, 2.32, 21.86], [5.96, 5.22, 22.43], [6.03, 7.53, 23.43], [6.01, 2.9, 24.06], [8.33, 6.44, 24.2], [8.31, 1.8, 24.77], [8.37, 4.06, 25.82], [7.15, 7.06, 26.37], [0.99, -0.13, 14.95]]}, "run_times": ["search for forms and paths on the learned potential PET-MAD, 2 runs (143 atoms): 89 to 7,486 s each on 16 vCPUs (AMD EPYC).", "r²SCAN relaxations of forms, paths and saddles in our DFT code, 17 runs (143 atoms): 23 to 244 s each on one H100.", "force constants on the learned potential PET-MAD, from which DFT's optimiser starts, 15 runs (143 atoms): 38 to 370 s each on 8 vCPUs (AMD EPYC, Intel Xeon).", "search for forms and paths on the learned potential PET-MAD, 18 runs (95 to 143 atoms): 3 to 1,352 s each on 8 vCPUs (AMD EPYC, Intel Xeon).", "r²SCAN single point, with a search for lower electronic states, in our DFT code, 9 runs (143 atoms): 29 to 40 s each on one H100.", "PBEsol stresses of the perfect crystal, for its lattice, in our DFT code (6 atoms): 76 s on 16 vCPUs (AMD EPYC).", "PBEsol single point, with a search for lower electronic states, in our DFT code, 5 runs (143 to 144 atoms): 20 to 21 s each on one H100.", "RPBE stresses of the perfect crystal, for its lattice, in our DFT code (6 atoms): 59 s on 16 vCPUs (AMD EPYC).", "RPBE single point, with a search for lower electronic states, in our DFT code, 5 runs (143 to 144 atoms): 17 to 22 s each on one H100.", "r²SCAN single point, with a search for lower electronic states, in our DFT code (144 atoms): 26 s on one H200.", "r²SCAN relaxations of forms, paths and saddles in our DFT code, 9 runs (95 atoms): 100 to 476 s each on 8 vCPUs (AMD EPYC 9755).", "r²SCAN single point, with a search for lower electronic states, in our DFT code, 8 runs (95 to 96 atoms): 278 to 641 s each on 8 vCPUs (AMD EPYC, AMD EPYC 9755).", "PBEsol single point, with a search for lower electronic states, in our DFT code, 3 runs (95 to 96 atoms): 115 to 237 s each on 8 vCPUs (AMD EPYC, AMD EPYC 9755).", "RPBE single point, with a search for lower electronic states, in our DFT code, 3 runs (95 to 96 atoms): 99 to 361 s each on 8 vCPUs (AMD EPYC, AMD EPYC 9755)."]}